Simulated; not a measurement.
{"formula": "LaHTe", "space_group": "P-6m2", "property": "orbital make-up of the electronic states", "method": {"name": "r²SCAN, with Löwdin's projections of the states", "program": "our DFT code", "known_error": "In our tests on 61 crystals, our DFT code and VASP agreed within 0.05 eV on a centre and 1 point on a share nine times in ten, but another choice of orbitals often changes a share by 10 to 60% of itself, and typically moves a centre by 0.1 eV, or by 0.3 for an early metal's d and 0.7 for a metal's p."}, "notes": ["Our DFT code projects the states on free atoms' orbitals, made orthogonal by Löwdin's method, and our own script averages over energy, so counts and shares are approximate.", "A shell's centre is the mean energy of the middle 80% of its filled states, over all its element's atoms, and its marks are the means around their 10% and 90% points. Its count includes its share of the bonds, so a formally empty shell has one too.", "Energies are from the valence-band top, and states are counted down to −12 eV, or −17 for La 5d, Te 5s and Te 5p. A shell may have gaps between its marks, so its centre is a mean and needn't be a level. Weight in a distant band can pull a mark far out, and the centre too.", "The shares of the highest filled and the lowest empty state are means over any states that are degenerate with them. Those within 0.3 eV can differ, since a flatter band nearby can outweigh that state.", "The rest of the states lies in shells that aren't named, such as most elements' outer s, or in no orbital, as between the atoms. Most metals' empty p shells aren't projected on, so their neighbours' counts and shares take in part of that weight.", "The d shell of La is wide enough to take in part of the neighbours' states, so its weight in the filled states can be too high.", "The f shell of La is empty in the free atom, so its count is mixed in from other states, and its weight in the filled states depends much on the projection.", "r²SCAN puts the empty f levels of La too low, so their share of the lowest empty states can be too high.", "These states are calculated without spin–orbit coupling, which would split Te 5p.", "The remaining notes are on the crystal's structure and ground state.", "The gap in r²SCAN is typically 20 to 30% too narrow, by our tests.", "With spin–orbit coupling a gap in r²SCAN is usually too narrow, so it needn't be nearer the real one than the gap without."], "values": {"filled_shells": {"La 5d": {"electrons_per_atom": 2.0, "centre_eV": null, "lower_mark_eV": null, "upper_mark_eV": -0.5}, "La 4f": {"electrons_per_atom": 0.2, "centre_eV": -0.92, "lower_mark_eV": -3.0, "upper_mark_eV": -0.3}, "H 1s": {"electrons_per_atom": 1.2, "centre_eV": -2.08, "lower_mark_eV": -3.2, "upper_mark_eV": -0.8}, "Te 5s": {"electrons_per_atom": 1.7, "centre_eV": -9.71, "lower_mark_eV": -10.1, "upper_mark_eV": -9.5}, "Te 5p": {"electrons_per_atom": 4.5, "centre_eV": -1.29, "lower_mark_eV": -2.9, "upper_mark_eV": -0.3}}, "shares_within_0.3_eV_of_the_valence_band_top_percent": {"Te 5p": 73, "La 5d": 16, "La 4f": 5, "H 1s": 4, "the rest": 1}, "shares_within_0.3_eV_of_the_conduction_band_bottom_percent": {"La 5d": 43, "La 4f": 38, "H 1s": 6, "Te 5p": 3, "Te 5s": 2, "the rest": 7}, "shares_of_the_highest_filled_state_percent": {"Te 5p": 40, "H 1s": 37, "La 4f": 17, "La 5d": 5, "the rest": 1}, "shares_of_the_lowest_empty_state_percent": {"La 5d": 50, "La 4f": 32, "H 1s": 7, "Te 5s": 3, "the rest": 8}}, "structure": {"cell": {"a": 4.243, "c": 4.446}, "sites": [["La", "1a", 0, 0, 0], ["H", "1c", "1/3", "2/3", 0], ["Te", "1f", "2/3", "1/3", 0.5]], "relaxed_in": "r²SCAN", "starting_structure": "a calculated one from the Open Quantum Materials Database"}, "ground_state": {"method": "r²SCAN", "program": "our DFT code", "energy_above_hull_meV_per_atom": 0, "magnetic_order": "none"}, "notes_on_the_results": {"notes": ["Part of La 5d lies far down, among the s bands, which pull its lower mark down to −6.7 eV, and can pull its centre too, which comes out at −1.78 eV, so neither is given as a value."]}, "run_times": {"this_property": ["Our DFT code, r²SCAN single point with density of states (3 atoms, 294 k-points, 2,925-point k-mesh for the density of states): 16 s on 4 vCPUs (Intel Xeon)."]}}